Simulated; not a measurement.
{"formula": "RbVOCl4", "space_group": "C2", "property": "effective masses", "method": {"name": "r²SCAN+rVV10 without spin–orbit coupling or phonons, as the bare bands' conductivity masses, averaged over each edge's carriers at 300 K", "program": "The DFT code and BoltzTraP2 26.3.1"}, "notes": ["A carrier's mass is the harmonic mean over directions.", "The distance to the next band is the least at one k-point, among the states within 0.1 eV of the edge.", "Values are capped at 50 mₑ. A heavier mass is only rough, and the interpolation's noise can make it far too light.", "Coordinates of k are in the reciprocal axes of the conventional cell.", "The remaining notes are on the crystal's structure and ground state.", "The gap of a halide in r²SCAN+rVV10 is typically 25 to 35% too narrow, by our tests."], "caution": "Some of these results are doubtful; see the notes after them.", "structure": {"cell": {"a": 11.141, "b": 4.623, "c": 6.92, "beta": 109.67}, "sites": [["Rb", "2a", 0, 0, 0], ["V", "2b", 0, 0.4011, 0.5], ["O", "2b", 0, 0.0619, 0.5], ["Cl", "4c", 0.1435, 0.5092, 0.3471], ["Cl", "4c", 0.1544, 0.5058, 0.8063]], "relaxed_in": "r²SCAN+rVV10", "starting_structure": "a calculated one from the Alexandria database"}, "values": {"electron_mass_mₑ": 5.2, "electron_masses_by_direction_mₑ": {"at 2° from c": 2.0, "along b": 16, "at 2° from the normal to the bc plane": "over 50"}, "electron_density_of_states_mass_mₑ": 8.6, "effective_density_of_conduction_states_at_300_K_per_cm3": 6.3e+20, "conduction_bottom_at": "zone-boundary point k = (1, 0, 0)", "distance_to_the_next_conduction_band_eV": 1.35, "hole_mass_mₑ": 3.8, "hole_masses_by_direction_mₑ": {"at 7° from c": 1.7, "at 7° from the normal to the bc plane": 6.7, "along b": 16}, "hole_density_of_states_mass_mₑ": 7.5, "effective_density_of_valence_states_at_300_K_per_cm3": 5.1e+20, "valence_top_at": "zone-boundary point k = (1, 0, 0)", "distance_to_the_next_valence_band_eV": 0.2}, "ground_state": {"method": "r²SCAN+rVV10", "program": "dft", "energy_above_hull_meV_per_atom": 0, "magnetic_order": "none"}, "notes_on_the_results": {"notes": ["Electrons, whose edge lies at the zone-boundary point k = (1, 0, 0): 2.00 mₑ at 2° from c, 16.2 along b and 90 at 2° from the normal to the bc plane, with a harmonic mean of 5.23. Their density-of-states mass, with all bands and valleys, is 8.60 mₑ. At the edge's own wavevector, the next band lies 1.47 eV higher. Among the states within 0.1 eV of the edge, that vertical distance falls to about 1.35 eV.", "The gap of these bands, 1.47 eV, is well under HSE06's with spin–orbit coupling, 2.54, so their edges may be other states than the real ones, or have other shapes."], "on_the_method": {"known_error": "We have no test on bands as narrow as its electrons' and holes', whose masses depend strongly on the functional, and whose real carriers often hop as small polarons."}}, "run_times": {"this_property": ["r²SCAN+rVV10 single point with band energies, 2 runs (7 atoms, 60 k-points): 8 s (bands at 1 k-point) and 17 s (bands at 86 k-points) on 4 vCPUs (Intel Xeon).", "r²SCAN+rVV10 single point with band energies, 4 runs (7 atoms, 60 k-points): from 7 s (bands at 136 k-points) to 14 s (bands at 320 k-points) on 16 vCPUs (Intel Xeon), summing to 43 s.", "BoltzTraP2, band interpolation and Boltzmann transport (7 atoms, 3 bands, 480 irreducible k-points): 10 s on 4 vCPUs (Intel Xeon).", "Together these used 14 vCPU-minutes."]}}